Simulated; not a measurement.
{"material": "amorphous SiO₂/largely crystalline HfO₂ with an oxide layer of La", "family": "dipole layers between amorphous silica and largely crystalline hafnia", "design": {"dopant": "La", "codopant": null, "share": 50}, "added_cations_1e14_per_cm2": {"La": 7.26}, "method": "Learned potentials made this structure. NEP89 quenched the two films, and PET-MAD relaxed them, and then, with every mass set to 25 u, melted the middle of the stack at 5000 K, held it at 3200 K for 4.5 ps, cooled it to 1400 K in 9 ps and then to 100 K, and relaxed it. r²SCAN at 500 eV (PAW, Γ point, dipole correction) then relaxed it for up to 12 steps, towards 0.12 eV/Å. Atoms tagged 0 stayed where the potentials put them, and those tagged 2 moved as one body. The undoped stacks' and crystalline oxides' values were calculated beforehand in the DFT code, with the same PAW files. A threshold shift is the vacuum step of a blank, which is the same stack with a layer of HfO₂, less this stack's.", "check_against_measurements": "This method missed its check: for six elements, differences between mean shifts were 0.32 V off, where 0.25 was allowed and predicting no change gives 0.44. That supports a large change's direction, and not its size. The other quantities are unchecked.", "limits": "There is no silicon channel, gate metal or fixed charge, and the layer was put at the interface by hand. The potentials have no explicit long-range electrostatics. PET-MAD's energies favour large dipoles more than r²SCAN's do, so it probably exaggerates differences between layers. The slab's free faces can set its gap. The melt's height is fixed by an assumed volume for each oxide, which the added thickness mostly repeats.", "note": "This is one small glass. Its step scatters from glass to glass by 0.6 to 1.2 V, depending on the layer, so only the mean of many is a prediction. A state's shares are as the DFT code divides it among the atoms, and another division would give other shares.", "zero_of_the_shifts": "The blank only adds HfO₂ to HfO₂, which should shift nothing, yet its vacuum step lies 0.26 ± 0.05 V from that of the stack with no layer, for an unknown cause. So the zero of these shifts is unsure by about that much, and those from the blank were mostly more negative than the measured ones.", "threshold_shift_of_all_cells_V": {"mean": -0.573, "standard_error": 0.06, "cells": 127, "mean_from_the_stack_with_no_layer": -0.309}, "r2SCAN": {"vacuum_step_hafnia_less_silica_eV": -0.717, "slab_gap_eV": 4.216, "highest_filled_state_shares": {"O": 0.94, "Si": 0.0, "Hf": 0.02, "La": 0.04}, "lowest_empty_state_shares": {"O": 0.46, "Si": 0.0, "Hf": 0.51, "La": 0.03}, "threshold_shift_V": -0.943, "largest_force_left_eV_per_angstrom": 0.093, "dopants": {"La": {"effective_coordination_number": 5.49, "oxygen_bond_angstrom": 2.439, "share_of_its_oxygens_on_Si": 0.36, "share_of_its_oxygens_on_Hf": 0.78}}, "Si_O_Si_bridges": 41, "oxygens_on_one_Si": 14, "O_O_bonds": 0}, "structure_from_the_learned_potentials": {"cell_angstrom": [10.5, 10.5, 30.0], "elements": "O O O O O O Si O O O O Si O Si O O O O O O Si Si O O O Si O O Si Si O O Si O O O Si Si O O O Si O Si O Si O O O O O Si Si Si O O Si Si O Si O Si O Si O O O Si O O O Si O Hf Hf O O Hf O Hf Hf O O Hf O O Hf O O O O O Hf Hf Hf O O O O O O Hf O Hf O O O Hf O Hf O Hf Hf Hf O O Hf O O O O O O Hf O O O O O O O O Hf O O O Hf Hf O O Hf Hf O O O O O La La O La O La La O La O La O La O O O O", "tags": "01110010100100101010101110010100001011001011010001100111001001001101110112221122112222222111111122212222122211122111112121111222112112212122211111111111111111111111", "positions_angstrom": [[5.513, 0.102, 5.749], [9.73, 0.66, 10.137], [8.697, 8.094, 14.65], [5.964, 6.991, 10.722], [1.048, 9.253, 6.513], [4.401, 6.578, 8.638], [4.334, 3.529, 9.843], [0.268, 1.223, 5.708], [5.876, 1.636, 12.555], [9.171, 1.807, 7.694], [7.974, 6.078, 5.58], [6.122, 1.774, 10.958], [6.774, 4.021, 6.558], [9.333, 6.546, 8.322], [7.181, 2.809, 10.405], [2.059, 8.61, 8.827], [7.697, 1.527, 16.182], [5.366, 3.629, 8.64], [9.615, 6.461, 9.927], [2.837, 3.448, 9.2], [5.036, 7.699, 9.598], [8.251, 4.642, 6.359], [4.562, 4.728, 10.901], [6.878, 5.064, 12.307], [3.06, 0.537, 13.118], [6.03, 10.327, 8.763], [4.247, 4.987, 6.595], [6.31, 0.21, 10.325], [10.263, 1.562, 8.847], [2.288, 8.73, 10.393], [8.074, 7.434, 7.767], [4.642, 2.486, 6.341], [9.298, 1.867, 6.074], [9.106, 3.44, 5.637], [9.277, 9.488, 12.402], [2.879, 0.58, 6.248], [4.3, 6.831, 14.444], [0.343, 6.318, 11.063], [4.71, 0.629, 8.223], [7.489, 8.835, 5.653], [0.46, 0.886, 12.516], [4.408, 0.924, 6.633], [1.331, 7.619, 11.095], [1.989, 0.945, 11.99], [7.22, 0.104, 7.71], [6.383, 4.818, 15.803], [5.75, 8.758, 8.526], [9.016, 5.047, 7.748], [2.831, 7.26, 6.692], [2.017, 2.479, 11.41], [2.083, 10.251, 10.86], [1.318, 0.357, 6.629], [1.547, 7.996, 7.419], [1.585, 3.49, 10.217], [6.639, 10.45, 14.325], [1.246, 5.004, 10.654], [7.268, 7.373, 6.334], [4.265, 6.544, 7.016], [4.503, 8.434, 14.493], [5.257, 3.793, 7.027], [1.049, 0.831, 8.166], [5.538, 5.727, 11.752], [5.643, 7.14, 6.373], [7.098, 10.354, 6.098], [4.591, 2.099, 10.521], [3.916, 8.458, 10.565], [0.276, 7.023, 7.702], [9.555, 0.472, 11.786], [4.566, 6.378, 12.886], [0.188, 2.982, 9.536], [8.124, 0.929, 5.436], [9.726, 9.179, 13.994], [2.081, 4.259, 21.02], [0.456, 1.864, 24.133], [0.456, 7.119, 24.131], [5.709, 3.017, 24.555], [8.048, 9.977, 18.731], [7.547, 0.74, 20.4], [9.21, 8.268, 24.556], [9.207, 9.704, 23.027], [0.363, 2.928, 20.616], [3.25, 1.611, 16.541], [2.201, 8.266, 24.557], [7.456, 7.12, 24.136], [7.456, 0.615, 22.547], [3.956, 0.614, 22.545], [2.206, 4.453, 23.035], [5.707, 8.268, 24.564], [9.207, 5.826, 24.505], [3.549, 2.8, 18.939], [8.837, 3.141, 14.171], [9.007, 9.699, 20.995], [0.829, 7.204, 20.803], [2.187, 6.725, 16.927], [5.789, 5.993, 18.679], [4.804, 5.051, 20.046], [7.46, 3.341, 22.74], [3.956, 5.866, 22.549], [0.459, 5.857, 22.552], [6.176, 8.06, 18.427], [0.458, 3.332, 22.742], [3.956, 7.117, 24.136], [5.703, 0.577, 24.501], [2.205, 9.702, 23.026], [1.799, 1.399, 20.472], [0.456, 8.581, 22.733], [2.209, 5.824, 24.506], [5.708, 4.457, 23.03], [2.529, 8.773, 17.097], [4.312, 8.979, 18.084], [10.181, 3.806, 16.62], [5.706, 9.705, 23.032], [9.21, 4.455, 23.034], [2.955, 4.73, 19.297], [9.774, 7.662, 19.748], [3.942, 6.82, 18.161], [9.708, 2.081, 15.749], [6.279, 9.571, 20.813], [2.204, 3.014, 24.563], [1.128, 2.203, 15.138], [3.957, 3.34, 22.745], [8.422, 1.474, 12.313], [1.802, 8.867, 20.711], [3.806, 1.447, 20.413], [1.542, 6.282, 19.202], [9.205, 0.574, 24.5], [3.957, 8.588, 22.747], [0.456, 0.608, 22.548], [2.6, 4.684, 17.207], [0.216, 6.629, 16.776], [7.455, 5.867, 22.552], [0.744, 8.7, 14.176], [7.7, 8.333, 19.94], [9.207, 3.016, 24.56], [5.704, 5.826, 24.504], [9.343, 1.688, 20.082], [7.457, 1.871, 24.129], [1.717, 2.815, 17.038], [7.456, 8.588, 22.745], [2.205, 0.572, 24.498], [3.955, 1.867, 24.131], [7.184, 1.888, 14.124], [5.886, 1.752, 19.917], [5.321, 10.158, 16.911], [7.578, 6.283, 19.492], [5.919, 4.48, 17.369], [9.575, 0.06, 14.919], [7.489, 9.555, 16.28], [8.678, 3.865, 11.686], [0.416, 1.122, 17.367], [1.953, 10.434, 15.274], [7.864, 5.415, 16.003], [5.297, 2.011, 17.347], [5.127, 9.794, 12.819], [5.436, 6.054, 15.327], [0.31, 10.294, 19.377], [3.805, 10.382, 19.329], [9.62, 5.288, 18.477], [6.091, 3.406, 15.034], [9.735, 5.912, 14.814], [0.916, 3.589, 18.855], [2.839, 6.496, 15.056], [9.568, 4.452, 20.85], [10.091, 5.894, 12.407]]}, "structure_after_r2SCAN": {"cell_angstrom": [10.5, 10.5, 30.0], "elements": "O O O O O O Si O O O O Si O Si O O O O O O Si Si O O O Si O O Si Si O O Si O O O Si Si O O O Si O Si O Si O O O O O Si Si Si O O Si Si O Si O Si O Si O O O Si O O O Si O Hf Hf O O Hf O Hf Hf O O Hf O O Hf O O O O O Hf Hf Hf O O O O O O Hf O Hf O O O Hf O Hf O Hf Hf Hf O O Hf O O O O O O Hf O O O O O O O O Hf O O O Hf Hf O O Hf Hf O O O O O La La O La O La La O La O La O La O O O O", "tags": "01110010100100101010101110010100001011001011010001100111001001001101110112221122112222222111111122212222122211122111112121111222112112212122211111111111111111111111", "positions_angstrom": [[5.513, 0.102, 5.749], [9.729, 0.624, 10.097], [8.878, 8.07, 14.617], [6.0, 6.987, 10.678], [1.048, 9.253, 6.513], [4.401, 6.578, 8.638], [4.336, 3.535, 9.846], [0.268, 1.223, 5.708], [5.91, 1.625, 12.557], [9.171, 1.807, 7.694], [7.974, 6.078, 5.58], [6.142, 1.772, 10.964], [6.774, 4.021, 6.558], [9.333, 6.546, 8.322], [7.207, 2.795, 10.402], [2.059, 8.61, 8.827], [7.844, 1.497, 16.112], [5.366, 3.629, 8.64], [9.62, 6.468, 9.922], [2.837, 3.448, 9.2], [5.042, 7.7, 9.592], [8.251, 4.642, 6.359], [4.552, 4.748, 10.89], [6.883, 5.062, 12.274], [3.097, 0.521, 13.086], [6.03, 10.327, 8.763], [4.247, 4.987, 6.595], [6.316, 0.208, 10.321], [10.263, 1.562, 8.847], [2.299, 8.745, 10.389], [8.074, 7.434, 7.767], [4.642, 2.486, 6.341], [9.298, 1.867, 6.074], [9.106, 3.44, 5.637], [9.392, 9.441, 12.347], [2.879, 0.58, 6.248], [4.366, 6.829, 14.407], [0.361, 6.328, 11.042], [4.71, 0.629, 8.223], [7.489, 8.835, 5.653], [0.479, 0.925, 12.461], [4.408, 0.924, 6.633], [1.34, 7.63, 11.086], [2.021, 0.957, 11.978], [7.22, 0.104, 7.71], [6.491, 4.802, 15.706], [5.75, 8.758, 8.526], [9.016, 5.047, 7.748], [2.831, 7.26, 6.692], [2.058, 2.506, 11.421], [2.102, 10.273, 10.831], [1.318, 0.357, 6.629], [1.547, 7.996, 7.419], [1.597, 3.494, 10.224], [6.756, 10.396, 14.259], [1.258, 5.016, 10.624], [7.268, 7.373, 6.334], [4.265, 6.544, 7.016], [4.561, 8.434, 14.51], [5.257, 3.793, 7.027], [1.049, 0.831, 8.166], [5.557, 5.741, 11.716], [5.643, 7.14, 6.373], [7.098, 10.354, 6.098], [4.612, 2.114, 10.531], [3.922, 8.45, 10.559], [0.276, 7.023, 7.702], [9.596, 0.441, 11.745], [4.607, 6.451, 12.83], [0.195, 2.968, 9.56], [8.124, 0.929, 5.436], [9.884, 9.159, 13.931], [2.347, 4.188, 20.923], [0.712, 1.801, 24.034], [0.713, 7.056, 24.032], [5.965, 2.954, 24.455], [8.314, 9.93, 18.63], [7.798, 0.692, 20.31], [9.466, 8.205, 24.456], [9.464, 9.641, 22.928], [0.623, 2.864, 20.529], [3.417, 1.608, 16.445], [2.458, 8.203, 24.458], [7.712, 7.057, 24.037], [7.712, 0.552, 22.447], [4.212, 0.551, 22.445], [2.463, 4.39, 22.935], [5.963, 8.205, 24.464], [9.463, 5.763, 24.405], [3.796, 2.767, 18.876], [8.957, 3.105, 14.084], [9.249, 9.646, 20.898], [1.072, 7.164, 20.734], [2.357, 6.703, 16.924], [6.012, 5.969, 18.587], [5.066, 5.016, 19.966], [7.716, 3.278, 22.64], [4.213, 5.803, 22.45], [0.716, 5.794, 22.452], [6.401, 8.036, 18.325], [0.714, 3.268, 22.643], [4.212, 7.054, 24.036], [5.96, 0.514, 24.402], [2.462, 9.638, 22.927], [2.043, 1.345, 20.377], [0.713, 8.518, 22.634], [2.465, 5.761, 24.406], [5.964, 4.394, 22.931], [2.694, 8.751, 17.106], [4.517, 8.941, 18.048], [10.339, 3.782, 16.544], [5.962, 9.642, 22.932], [9.466, 4.392, 22.934], [3.218, 4.689, 19.212], [10.018, 7.607, 19.685], [4.146, 6.777, 18.124], [9.864, 2.069, 15.654], [6.533, 9.505, 20.717], [2.461, 2.95, 24.463], [1.272, 2.194, 15.034], [4.213, 3.276, 22.646], [8.434, 1.407, 12.273], [2.064, 8.807, 20.621], [4.049, 1.421, 20.357], [1.758, 6.222, 19.132], [9.462, 0.511, 24.4], [4.214, 8.525, 22.647], [0.712, 0.544, 22.448], [2.798, 4.66, 17.132], [0.396, 6.616, 16.751], [7.712, 5.804, 22.452], [0.91, 8.708, 14.078], [7.944, 8.291, 19.838], [9.463, 2.953, 24.46], [5.961, 5.763, 24.405], [9.592, 1.631, 20.012], [7.713, 1.808, 24.03], [1.888, 2.816, 16.919], [7.712, 8.525, 22.646], [2.461, 0.509, 24.399], [4.212, 1.804, 24.031], [7.288, 1.838, 14.078], [6.135, 1.695, 19.84], [5.482, 10.127, 16.861], [7.809, 6.245, 19.379], [6.073, 4.456, 17.28], [9.711, 0.033, 14.852], [7.658, 9.518, 16.232], [8.698, 3.872, 11.686], [0.616, 1.079, 17.256], [2.099, 10.391, 15.286], [7.972, 5.406, 15.864], [5.474, 1.985, 17.272], [5.17, 9.771, 12.812], [5.517, 6.022, 15.237], [0.545, 10.247, 19.277], [4.063, 10.346, 19.297], [9.837, 5.242, 18.46], [6.213, 3.381, 14.956], [9.91, 5.885, 14.793], [1.135, 3.531, 18.766], [2.914, 6.468, 15.014], [9.807, 4.386, 20.767], [10.125, 5.891, 12.388]]}, "run_times": ["melt and quench of 2 cells with the learned potential PET-MAD, 64 runs (164 atoms): 2,375 to 5,383 s each on 4 vCPUs (AMD EPYC, Intel Xeon).", "r²SCAN relaxation, 128 runs (164 atoms): 133 to 978 s each on 16 vCPUs (AMD EPYC, Intel Xeon).", "HSE06 single point, 4 runs (164 atoms): 462 to 799 s each on 16 vCPUs (AMD EPYC, Intel Xeon)."]}